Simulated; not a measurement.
{"formula": "CrCuAu6", "space_group": "P4/mmm", "property": "magnetocrystalline anisotropy and orbital moments", "method": {"name": "r²SCAN with spin–orbit coupling, in the projected form, by second variation, summed by tetrahedra", "program": "dft", "known_error": "On 20 ferromagnetic metals in our tests, given their measured structures and orders, it had the measured easy direction for 16 and the anisotropy constant within a factor of two for 10, but another order can reverse its sign. r²SCAN has no unique form for spins that can tilt. On 60 random magnets with small cells, in the DFT code but with smearing, older PAW data and coarser k-meshes, the spin–orbit part in its multicollinear form, which we trust less, differed from the projected form's by a median of 21%, and had the other sign for 6. In the projected form, second variation came within 10% of self-consistent runs for 56 of the 58 of those that had both."}, "notes": ["The anisotropy field is 2K/M, the magnetic hardness is √(K/μ₀M²), and the bound on the energy product is for a coercivity as large as that field.", "With so heavy an element, second variation can be a third off a self-consistent result.", "The anisotropy is for 0 K, and includes the dipolar energy. We haven't tested the orbital moments against measurements.", "An element's sites are numbered as they come in the structure.", "The remaining notes are on the crystal's structure and ground state.", "r²SCAN puts the magnetic metals Cr, Fe and Co too low in energy beside many of their compounds, so one that has been made can seem unstable, most of all where that element is among its competing phases.", "r²SCAN can give a metal moments that are too large, or that the real one lacks, and can choose the wrong order."], "values": {"anisotropy_constant_MJ_per_m3": 0.56, "anisotropy_energy_meV_per_magnetic_atom": 0.46, "easy_axis": "c", "direction_is_clear_of_the_k_point_error": true, "anisotropy_field_T": 3.5, "magnetic_hardness_parameter": 2.1, "bound_on_the_energy_product_kJ_per_m3": 32, "spin_magnetisation_T": 0.4, "orbital_moments_μB": {"spins along c": {"Cr": -0.03, "Cu": 0.003, "Au1": 0.011, "Au2": 0.007, "Au3": 0.014}, "spins along a": {"Cr": -0.028, "Cu": 0.004, "Au1": 0.019, "Au2": 0.014, "Au3": 0.011}}}, "structure": {"cell": {"a": 4.078, "c": 7.98}, "sites": [["Cr", "1a", 0, 0, 0], ["Cu", "1b", 0, 0, 0.5], ["Au", "1c", 0.5, 0.5, 0], ["Au", "1d", 0.5, 0.5, 0.5], ["Au", "4i", 0, 0.5, 0.2545]], "relaxed_in": "r²SCAN", "starting_structure": "a calculated one from the Alexandria database"}, "ground_state": {"method": "r²SCAN", "program": "dft", "energy_above_hull_meV_per_atom": 29, "magnetic_order": "ferromagnetic"}, "notes_on_the_results": {"notes": ["Spin–orbit coupling is added to the collinear state by second variation. In r²SCAN the spin moments within atomic spheres are Cr 3.88, Au1 0.09, Au2 0.05, Au3 0.06 μB.", "The easy axis is c. Spins at right angles to it, along a, cost 0.46 meV per magnetic atom more, so K = 0.56 MJ/m³, to within about 0.04 from the k-points and how they are summed.", "In meV per magnetic atom, the energy along a less that along c is made of +0.52 from spin–orbit coupling in second variation with smearing, +0.00 from removing the smearing and −0.05 from the dipolar fields between the atoms (without a sample's shape). Half the change in each element's spin–orbit energy is Cr −0.06, Cu +0.03, Au +0.49. That splits what two elements cause together equally between them, and would add up to the first part if second order were exact.", "Orbital moments are means over a site's atoms, projected on orthogonalised (Löwdin) atomic orbitals, in second variation, and positive where parallel to the atom's spin.", "The dipolar part is summed over the spin density of the run without spin–orbit coupling. It leaves out each atom's field on itself, taking an atom to be all the points that lie nearest to it.", "In its projected form, r²SCAN sees the spin density only along the direction that is being tested, so a tilt of the spins away from that direction has no exchange field.", "The finest k-mesh has 10,935 points. The directions' energies are summed on it by tetrahedra, which have no smearing but converge more slowly with the k-mesh. The density, the spin and orbital moments and the elements' shares have a Gaussian smearing of 0.1 eV. The PAW data and the cutoff, of 528 eV, are the defaults of the DFT code."]}, "run_times": {"this_property": ["r²SCAN single point (8 atoms, 405 k-points, spin-polarised): 27 s on 4 vCPUs (Intel Xeon).", "NumPy and SciPy, dipolar sum over the spin density: 6 s on 4 vCPUs (Intel Xeon).", "r²SCAN single point with force-theorem magnetic anisotropy, continued from the converged state, 2 runs (8 atoms, 405 k-points, spin-polarised): 5.0 min (3,240-point k-mesh for the non-self-consistent bands) and 10 min (10,935-point k-mesh for the non-self-consistent bands) on 4 vCPUs (Intel Xeon).", "Together these used 63 vCPU-minutes."]}}